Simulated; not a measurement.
{"material": "amorphous Ta₃₉Hf₃₁Ti₂₁Zr₉ oxide", "family": "amorphous high-κ oxides", "design": {"base": "Ta", "second": "Zr", "second_percent": 9, "third": "Hf", "third_percent": 31, "fourth": "Ti", "fourth_percent": 21, "nitrogen": 0}, "nominal_atomic_percent": {"Hf": 9.7, "O": 68.7, "Ta": 12.21, "Ti": 6.57, "Zr": 2.82}, "method": "One cell of this glass, which learned potentials quenched from the melt and DFT then relaxed. One cell's values scatter about the glass's. Springs kept the hot anions from pairing. So fast a quench leaves more disorder than a real glass has, and the composition may really crystallise or unmix. VASP then calculated the cells in r²SCAN+rVV10 at one k-point, without spin. A cell counts as relaxed if no force is over 0.15 eV/Å. A learned potential proposes how the ions follow a strain or a field, and directions in which it slides are pinned. That can leave one cell's modulus a fifth too high. The moduli are Voigt's averages, an upper bound. Neighbours are counted within 1.32 times the cation's usual distance to its three nearest anions, and their means are over the cations. The mean bond length averages each kind of bond's median. The formation energy is from the elements' crystals and molecules, whose runs had their own cutoff and k-meshes, with no correction. The electrons' responses are plain r²SCAN's. The spectrum is of independent electrons on a finer mesh, with the empty bands raised by HSE06's shift. Tauc's line is fitted where α is 30,000 to 200,000 per cm, and no gap is given where it ends well below the cells' lowest transitions. The index is at 633 nm, from ε∞ in a finite field, with that spectrum's dispersion.", "check_against_measurements": {"summary": "Against measurements on dense films and bulk glasses of oxides and oxynitrides, this method's mean error, and its root-mean-square error in a change, were: density 1% low and 5% (45 cases); Young's modulus 18% low and 21% (29 cases); index 1% high and 3% (34 cases); dielectric constant κ 3% low and 37% (76 cases); Tauc gap 13% low and 23% (31 cases, and 1 with no value). Over amorphous materials of all sorts, they were 1% high and 2% for 50 bond lengths, and 1% high and 13% for 53 coordination numbers. No formation energy or thermal conductivity was compared.", "properties": {"density": {"bar": "met", "least_change_taken_as_resolved": "12%"}, "Young's modulus": {"bar": "missed, with an error in a change of 21% (23% among films), against a bar of 11% and 64% for predicting no change", "least_change_taken_as_resolved": "26%"}, "refractive index": {"bar": "missed, with an error in a change of 4.1% among films, against a bar of 3.5% and 19% for predicting no change", "least_change_taken_as_resolved": "7%"}, "dielectric constant κ": {"bar": "missed, with an error in a change of 37% (45% among films), against a bar of 15% and 90% for predicting no change", "least_change_taken_as_resolved": "57%"}, "Tauc gap": {"bar": "missed, with an error in a change of 23%, against a bar of 9% and 39% for predicting no change", "least_change_taken_as_resolved": "26%"}, "mean bond length": {"bar": "missed, with an error in a change of 2.7% among films, against a bar of 2% and 22% for predicting no change", "least_change_taken_as_resolved": "4%"}, "mean coordination number": {"bar": "missed, with an error in a change of 13% (15% among films), against a bar of 10% and 69% for predicting no change", "least_change_taken_as_resolved": "17%"}}}, "atoms_in_the_cell": {"Hf": 10, "O": 70, "Ta": 12, "Ti": 7, "Zr": 3}, "density_g_per_cm3": 6.797, "youngs_modulus_gpa": 89.925, "mean_coordination": 5.719, "mean_bond_length_angstrom": 2.015, "formation_energy_ev_per_atom": -3.328, "static_dielectric_constant": 16.103, "refractive_index": 2.086, "tauc_gap_ev": 4.567, "bulk_modulus_gpa": 70.678, "shear_modulus_gpa": 34.91, "electronic_dielectric_constant": 4.186, "hse06_gap_between_levels_at_gamma_ev": 4.549, "failures": [], "structure_from_the_learned_potential": {"cubic_cell_side_angstrom": 11.22, "positions_angstrom": {"Hf": [[2.775, 3.391, 2.61], [6.826, 9.106, 11.151], [11.2, 5.371, 3.961], [9.042, 6.41, 6.144], [4.284, 6.784, 1.964], [4.435, 1.038, 0.664], [9.813, 10.307, 0.264], [9.592, 7.83, 2.471], [7.814, 1.541, 0.735], [1.149, 10.391, 6.078]], "O": [[3.965, 8.046, 9.561], [1.048, 2.366, 9.44], [8.49, 6.191, 1.826], [8.377, 4.842, 7.375], [0.863, 3.787, 3.083], [4.698, 3.81, 9.394], [2.057, 8.665, 6.038], [7.908, 11.014, 11.011], [8.392, 8.93, 1.202], [2.957, 3.199, 7.653], [6.055, 2.024, 11.066], [11.197, 0.114, 10.443], [4.945, 5.697, 0.392], [0.318, 9.866, 7.975], [7.069, 4.536, 9.917], [8.923, 8.247, 7.377], [2.47, 10.281, 1.632], [3.987, 3.129, 0.827], [3.683, 1.191, 2.649], [9.538, 0.462, 1.815], [7.147, 4.234, 1.073], [1.924, 0.498, 7.502], [5.771, 1.43, 5.299], [10.49, 10.823, 5.6], [2.394, 10.105, 10.088], [10.288, 4.807, 5.678], [9.787, 5.24, 10.42], [8.6, 2.369, 6.103], [8.171, 2.442, 2.651], [7.991, 0.608, 4.381], [9.621, 2.554, 8.717], [6.109, 3.549, 3.39], [1.58, 5.848, 5.024], [4.371, 6.841, 5.786], [7.439, 10.681, 6.821], [0.578, 7.409, 9.63], [7.468, 7.205, 10.641], [4.965, 10.502, 11.041], [6.545, 2.201, 7.846], [0.351, 6.983, 2.582], [10.889, 6.839, 7.336], [6.172, 0.774, 2.025], [5.145, 8.886, 7.127], [3.041, 3.112, 4.541], [11.011, 9.05, 1.366], [3.131, 5.263, 2.394], [9.395, 2.591, 0.153], [0.252, 2.54, 6.285], [5.223, 8.343, 0.904], [7.796, 5.321, 4.534], [2.646, 7.85, 0.853], [7.105, 7.326, 6.029], [2.278, 0.49, 4.94], [2.928, 7.837, 3.429], [11.155, 4.462, 8.342], [9.736, 4.243, 2.873], [9.556, 9.004, 9.945], [9.28, 9.429, 3.609], [5.635, 6.457, 3.357], [6.856, 9.161, 9.124], [1.496, 1.742, 1.704], [5.745, 4.569, 6.097], [1.064, 9.845, 3.675], [3.149, 1.367, 10.202], [5.641, 6.215, 8.253], [2.561, 6.502, 7.527], [9.801, 6.964, 4.351], [0.029, 1.096, 3.495], [2.123, 4.903, 9.774], [0.369, 3.623, 0.419]], "Ta": [[4.314, 7.339, 7.848], [10.542, 8.43, 8.515], [6.533, 1.772, 3.588], [1.923, 0.367, 2.972], [9.914, 3.352, 7.047], [9.685, 11.172, 3.939], [1.501, 8.552, 2.236], [5.465, 4.02, 11.115], [1.087, 5.951, 8.575], [1.536, 0.436, 9.43], [7.053, 8.974, 7.339], [8.143, 5.61, 11.156]], "Ti": [[2.685, 7.201, 5.193], [7.892, 4.485, 2.901], [10.644, 3.476, 10.12], [6.055, 6.025, 5.068], [7.167, 1.272, 6.481], [2.814, 3.223, 9.403], [3.652, 9.112, 10.991]], "Zr": [[10.727, 2.605, 1.921], [6.433, 4.217, 7.91], [2.186, 2.286, 6.07]]}}, "structure_relaxed_by_dft": {"cubic_cell_side_angstrom": 11.157, "positions_angstrom": {"Hf": [[2.977, 3.44, 2.562], [6.801, 9.139, 11.104], [0.002, 5.307, 3.888], [9.05, 6.356, 6.179], [4.284, 6.801, 1.963], [4.419, 1.006, 0.597], [9.749, 10.313, 0.342], [9.559, 7.859, 2.526], [7.745, 1.576, 0.869], [1.122, 10.326, 6.037]], "O": [[3.933, 7.959, 9.49], [1.064, 2.311, 9.269], [8.692, 6.113, 1.796], [8.359, 4.764, 7.311], [0.94, 3.852, 2.903], [4.746, 3.836, 9.303], [1.996, 8.564, 6.097], [7.89, 11.021, 10.978], [8.339, 8.922, 1.266], [2.995, 3.229, 7.71], [6.014, 2.079, 11.076], [11.126, 0.224, 10.519], [4.838, 5.735, 0.345], [0.279, 9.925, 7.996], [7.079, 4.511, 9.872], [8.862, 8.171, 7.427], [2.496, 10.244, 1.71], [3.794, 3.124, 0.533], [3.927, 1.064, 2.738], [9.4, 0.617, 1.909], [7.062, 4.393, 1.102], [1.994, 0.433, 7.454], [5.542, 1.47, 5.279], [10.419, 10.902, 5.59], [2.291, 9.99, 10.095], [10.263, 4.749, 5.628], [9.834, 5.236, 10.294], [8.677, 2.236, 5.964], [7.502, 2.583, 2.746], [7.722, 0.607, 4.278], [9.581, 2.492, 8.66], [5.094, 3.329, 2.961], [1.559, 5.784, 4.983], [4.355, 6.777, 5.733], [7.388, 10.609, 6.714], [0.624, 7.419, 9.588], [7.479, 7.207, 10.648], [4.917, 10.45, 10.863], [6.599, 2.166, 7.679], [0.362, 6.982, 2.621], [10.841, 6.82, 7.322], [6.157, 0.529, 1.893], [5.096, 8.834, 7.064], [2.845, 3.013, 4.503], [10.958, 9.099, 1.47], [3.065, 5.338, 2.352], [9.307, 2.719, 0.266], [0.329, 2.459, 6.27], [5.2, 8.363, 0.915], [7.719, 5.148, 4.483], [2.63, 7.825, 0.871], [7.123, 7.285, 5.941], [2.407, 0.419, 4.999], [2.966, 7.824, 3.457], [11.132, 4.405, 8.248], [9.695, 3.949, 2.923], [9.538, 9.006, 9.973], [9.222, 9.469, 3.674], [5.669, 6.368, 3.308], [6.82, 9.145, 9.081], [1.788, 1.751, 1.748], [5.709, 4.499, 6.029], [1.135, 9.785, 3.778], [3.12, 1.266, 10.083], [5.728, 6.235, 8.158], [2.567, 6.384, 7.484], [9.706, 6.893, 4.34], [0.125, 1.026, 3.411], [2.125, 4.891, 9.786], [0.525, 3.451, 0.257]], "Ta": [[4.309, 7.263, 7.777], [10.501, 8.42, 8.525], [5.847, 1.698, 3.426], [2.007, 0.373, 3.088], [9.911, 3.273, 6.951], [9.497, 0.079, 3.974], [1.532, 8.537, 2.28], [5.431, 4.063, 11.059], [1.097, 5.899, 8.569], [1.487, 0.393, 9.353], [7.008, 8.914, 7.29], [8.181, 5.6, 11.072]], "Ti": [[2.646, 7.147, 5.192], [7.974, 4.465, 2.851], [10.555, 3.428, 10.001], [6.037, 5.986, 5.04], [7.125, 1.237, 6.254], [2.811, 3.184, 9.484], [3.622, 9.037, 10.894]], "Zr": [[10.912, 2.549, 1.83], [6.403, 4.151, 7.864], [2.287, 2.233, 6.16]]}}, "run_times": ["melt and quench on the learned potential PET-MAD-S 1.6 (with VASP's single points, to correct its pressure), 6 runs (96 to 102 atoms): 9,287 to 11,154 s each on 4 vCPUs (AMD EPYC).", "r²SCAN+rVV10 relaxation in VASP, 6 runs (96 to 102 atoms): 409 to 2,057 s each on 16 vCPUs (AMD EPYC, Intel Xeon).", "r²SCAN response to a field in VASP, 4 runs (99 to 102 atoms): 2,194 to 2,755 s each on 16 vCPUs (AMD EPYC, Intel Xeon).", "r²SCAN+rVV10 force constants in VASP, 4 runs (99 to 102 atoms): 931 to 1,321 s each on 16 vCPUs (AMD EPYC, Intel Xeon).", "r²SCAN+rVV10 elastic constants in VASP, 5 runs (99 to 102 atoms): 1,174 to 2,902 s each on 16 vCPUs (AMD EPYC, Intel Xeon).", "HSE06 levels in VASP, 4 runs (99 to 102 atoms): 168 to 408 s each on 16 vCPUs (AMD EPYC, Intel Xeon).", "r²SCAN optical spectrum in VASP, 4 runs (99 to 102 atoms): 608 to 1,154 s each on 16 vCPUs (AMD EPYC, Intel Xeon).", "r²SCAN+rVV10 elastic constants in VASP, with no result: 919 s on 16 vCPUs (Intel Xeon)."]}